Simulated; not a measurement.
{"formula": "Cs2RbWF6", "space_group": "Fm-3m", "property": "band gap", "method": {"name": "HSE06, without phonons or spin–orbit coupling", "program": "dft", "known_error": "In our one test on a magnet of a 4d or 5d metal HSE06's gap was about 2 eV wider than the measured one, and in 44 magnetic insulators of 3d metals it missed by 0.7 eV on average."}, "notes": ["The least direct gap is taken within one spin.", "Excitations within a partly filled d shell can absorb light far below this gap.", "Spin–orbit coupling, which is left out, may change this gap.", "An atomic sphere holds only a third to three quarters of a 4d or 5d ion's spin.", "The remaining notes are on the crystal's structure and ground state.", "The gap in r²SCAN+U may be too narrow, but a U on Mo or W can also open a gap in a crystal that is really a metal.", "The magnetic orders were compared without spin–orbit coupling, which is strong on W, and can change which is lowest.", "r²SCAN+U can choose the wrong magnetic order, or give one to a crystal that really has none."], "caution": "The crystal's structure or ground state is in some doubt; see the notes after the results.", "values": {"band_gap_eV": 2.76, "gap_type": "indirect", "valence_top_at": "X", "conduction_bottom_at": "Γ", "least_direct_gap_eV": 2.88, "least_direct_gap_at": "Γ", "band_gap_with_spin_orbit_eV": null, "sizes_of_the_largest_moments_within_atomic_spheres_μB": {"W": 1.49}}, "structure": {"cell": {"a": 9.437}, "sites": [["Cs", "8c", 0.25, 0.25, 0.25], ["Rb", "4a", 0, 0, 0], ["W", "4b", 0.5, 0.5, 0.5], ["F", "24e", 0.2801, 0, 0]], "relaxed_in": "r²SCAN+U (U = 3 eV on W)", "starting_structure": "a calculated one from the Alexandria database"}, "ground_state": {"method": "r²SCAN+U", "program": "dft", "energy_above_hull_meV_per_atom": 0, "band_gap_eV": 3.13, "band_gap_with_spin_orbit_eV": 2.98, "magnetic_order": "ferromagnetic", "kind_of_order_is_decided_in_this_method": false}, "notes_on_the_results": {"notes": ["Both edges belong to the majority spin.", "HSE06 with spin–orbit coupling isn't set up here for magnets. The change that the coupling makes in r²SCAN+U would leave a gap of 2.60 eV, but what it does to this partly filled shell there needn't hold in HSE06.", "The remaining notes are on the crystal's structure and ground state.", "The lowest calculated mixture of competing phases rests on the fitted energy of W, with which that metal's compounds are usually off by 0.1 eV for each of its atoms, and seldom by over 0.3. Alloys and other metal-rich compounds of W are left out in r²SCAN+U, and one of them might lower the mixture.", "The magnetic order is undecided, since the lowest states are too close to rank with confidence.", "The gap depends on the order: in r²SCAN+U and on the same k-points, another state, with opposed spins and no net moment, has a gap that is 0.12 eV wider."]}, "run_times": {"this_property": ["HSE06 single point with band energies (10 atoms, 3×3×3 k-mesh, bands at 3 k-points, spin-polarised): 13 s on 16 vCPUs (AMD EPYC).", "PBEsol+U single point (10 atoms, 16 k-points, spin-polarised): 6 s on 4 vCPUs (AMD EPYC).", "HSE06 single point (10 atoms, 3×3×3 k-mesh, spin-polarised): 10 s on 16 vCPUs (AMD EPYC).", "Together these used 6.5 vCPU-minutes."]}}